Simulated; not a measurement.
{"series": "The ions of Hf(NMe2)₃₋ₙ(OEt)ₙ, in the gas", "what_changes": "the number of NMe2 ligands that OEt replaces, n", "about": "These values are gathered from the members' own records, and the series may have further members that aren't given here. A pair of members is compared in the methods that have both. The methods disagree on it if two put it in opposite orders, each by more than any stated margin, and it's otherwise too close to tell if one is within that margin. Signs are counted likewise. A percentage is null where the mean size is within the margin. Agreement between methods doesn't show that they're right.", "quantities": [{"quantity": "the vertical ionisation energy, in eV", "methods_and_checks": ["Single points in PySCF, in a triple-zeta basis with diffuse functions (quadruple zeta for CCSD(T)), on ωB97X-D3(BJ) structures, with a shared spin–orbit shift and, unless the value is vertical, zero-point energy. A member may never have been made. The check that follows covers only the members that are marked as within it. On 24 measured vertical ionisation energies of transition metals' compounds (d⁰ and d¹⁰ halides and oxides, metallocenes and two carbonyls), ωB97M-V is off by a mean of 0.22 eV (2.3%), which passes the limit of 5% that was set beforehand, as do its trends."], "members": [{"member": "Hf(NMe2)3", "ωB97M-V": 5.41, "PBE0-D3(BJ)": 5.42, "r²SCAN-D4": 5.45, "B2GP-PLYP-D3(BJ)": 5.33}, {"member": "Hf(NMe2)2(OEt)", "ωB97M-V": 5.66, "PBE0-D3(BJ)": 5.68, "r²SCAN-D4": 5.75, "B2GP-PLYP-D3(BJ)": 5.59}, {"member": "Hf(OEt)3", "ωB97M-V": 6.1, "PBE0-D3(BJ)": 6.15, "r²SCAN-D4": 6.22, "B2GP-PLYP-D3(BJ)": 6.05}], "agreement": {"margin": 0.05, "all methods": {"on_each_member's_sign": {"agree": 3, "disagree": 0}, "on_each_pair's_order": {"agree": 3, "disagree": 0}}, "PBE0-D3(BJ) against ωB97M-V": {"on_each_member's_sign": {"agree": 3, "disagree": 0}, "on_each_pair's_order": {"agree": 3, "disagree": 0}, "mean_difference": 0.0267, "mean_absolute_difference_as_percent_of_the_mean_size": 0.5, "mean_absolute_difference_in_changes_between_members_as_percent_of_their_mean_size": 5.8}, "r²SCAN-D4 against ωB97M-V": {"on_each_member's_sign": {"agree": 3, "disagree": 0}, "on_each_pair's_order": {"agree": 3, "disagree": 0}, "mean_difference": 0.0833, "mean_absolute_difference_as_percent_of_the_mean_size": 1.5, "mean_absolute_difference_in_changes_between_members_as_percent_of_their_mean_size": 11.6}, "B2GP-PLYP-D3(BJ) against ωB97M-V": {"on_each_member's_sign": {"agree": 3, "disagree": 0}, "on_each_pair's_order": {"agree": 3, "disagree": 0}, "mean_difference": -0.0667, "mean_absolute_difference_as_percent_of_the_mean_size": 1.2, "mean_absolute_difference_in_changes_between_members_as_percent_of_their_mean_size": 4.3}}}, {"quantity": "the adiabatic ionisation energy, in eV", "methods_and_checks": ["Single points in PySCF, in a triple-zeta basis with diffuse functions (quadruple zeta for CCSD(T)), on ωB97X-D3(BJ) structures, with a shared spin–orbit shift and, unless the value is vertical, zero-point energy. A member may never have been made. Each ion has the lowest form that any start reached. Other isomers weren't searched for, and may lie lower. The check that follows covers only the members that are marked as within it. On 23 measured adiabatic ionisation energies of transition metals' compounds (small oxides, carbonyls, Cp compounds and three monofluorides), ωB97M-V is off by a mean of 0.22 eV (2.9%), which passes the limit of 5% that was set beforehand, as do its trends."], "members": [{"member": "Hf(NMe2)3", "ωB97M-V": 5.23, "PBE0-D3(BJ)": 5.24, "r²SCAN-D4": 5.25, "B2GP-PLYP-D3(BJ)": 5.17}, {"member": "Hf(NMe2)2(OEt)", "ωB97M-V": 5.4, "PBE0-D3(BJ)": 5.42, "r²SCAN-D4": 5.43, "B2GP-PLYP-D3(BJ)": 5.34}, {"member": "Hf(OEt)3", "ωB97M-V": 5.79, "PBE0-D3(BJ)": 5.81, "r²SCAN-D4": 5.83, "B2GP-PLYP-D3(BJ)": 5.75}], "agreement": {"margin": 0.05, "all methods": {"on_each_member's_sign": {"agree": 3, "disagree": 0}, "on_each_pair's_order": {"agree": 3, "disagree": 0}}, "PBE0-D3(BJ) against ωB97M-V": {"on_each_member's_sign": {"agree": 3, "disagree": 0}, "on_each_pair's_order": {"agree": 3, "disagree": 0}, "mean_difference": 0.0167, "mean_absolute_difference_as_percent_of_the_mean_size": 0.3, "mean_absolute_difference_in_changes_between_members_as_percent_of_their_mean_size": 1.8}, "r²SCAN-D4 against ωB97M-V": {"on_each_member's_sign": {"agree": 3, "disagree": 0}, "on_each_pair's_order": {"agree": 3, "disagree": 0}, "mean_difference": 0.03, "mean_absolute_difference_as_percent_of_the_mean_size": 0.5, "mean_absolute_difference_in_changes_between_members_as_percent_of_their_mean_size": 3.6}, "B2GP-PLYP-D3(BJ) against ωB97M-V": {"on_each_member's_sign": {"agree": 3, "disagree": 0}, "on_each_pair's_order": {"agree": 3, "disagree": 0}, "mean_difference": -0.0533, "mean_absolute_difference_as_percent_of_the_mean_size": 1.0, "mean_absolute_difference_in_changes_between_members_as_percent_of_their_mean_size": 3.6}}}, {"quantity": "the adiabatic electron affinity, in eV", "methods_and_checks": ["Single points in PySCF, in a triple-zeta basis with diffuse functions (quadruple zeta for CCSD(T)), on ωB97X-D3(BJ) structures, with a shared spin–orbit shift and, unless the value is vertical, zero-point energy. A member may never have been made. Each ion has the lowest form that any start reached. Other isomers weren't searched for, and may lie lower. The check that follows covers only the members that are marked as within it. On 36 measured adiabatic electron affinities of transition metals' compounds (mostly oxides and carbonyls, with only two halides), ωB97M-V is off by a mean of 0.20 eV (9.8%), which passes the limit of 12% that was set beforehand, as do its trends."], "members": [{"member": "Hf(NMe2)3", "note": "Hf(NMe2)3⁻ holds its electron so weakly that more diffuse functions might bind it markedly more.", "ωB97M-V": 0.11, "PBE0-D3(BJ)": 0.1, "r²SCAN-D4": 0.08, "B2GP-PLYP-D3(BJ)": 0.21}, {"member": "Hf(NMe2)2(OEt)", "ωB97M-V": 0.2, "PBE0-D3(BJ)": 0.12, "r²SCAN-D4": 0.09, "B2GP-PLYP-D3(BJ)": 0.24}, {"member": "Hf(OEt)3", "ωB97M-V": 0.33, "PBE0-D3(BJ)": 0.27, "r²SCAN-D4": 0.22, "B2GP-PLYP-D3(BJ)": 0.35}], "agreement": {"margin": 0.05, "all methods": {"on_each_member's_sign": {"agree": 3, "disagree": 0}, "on_each_pair's_order": {"agree": 2, "disagree": 0, "too_close_to_tell": 1}}, "PBE0-D3(BJ) against ωB97M-V": {"on_each_member's_sign": {"agree": 3, "disagree": 0}, "on_each_pair's_order": {"agree": 2, "disagree": 0, "too_close_to_tell": 1}, "mean_difference": -0.05, "mean_absolute_difference_as_percent_of_the_mean_size": 23.4, "mean_absolute_difference_in_changes_between_members_as_percent_of_their_mean_size": 31.8}, "r²SCAN-D4 against ωB97M-V": {"on_each_member's_sign": {"agree": 3, "disagree": 0}, "on_each_pair's_order": {"agree": 2, "disagree": 0, "too_close_to_tell": 1}, "mean_difference": -0.0833, "mean_absolute_difference_as_percent_of_the_mean_size": 39.1, "mean_absolute_difference_in_changes_between_members_as_percent_of_their_mean_size": 36.4}, "B2GP-PLYP-D3(BJ) against ωB97M-V": {"on_each_member's_sign": {"agree": 3, "disagree": 0}, "on_each_pair's_order": {"agree": 2, "disagree": 0, "too_close_to_tell": 1}, "mean_difference": 0.0533, "mean_absolute_difference_as_percent_of_the_mean_size": 25.0, "mean_absolute_difference_in_changes_between_members_as_percent_of_their_mean_size": 36.4}}}, {"quantity": "the peak of the total cross section for ionisation by electrons, in Å²", "methods_and_checks": ["The binary-encounter-Bethe (BEB) model, on PySCF's Hartree–Fock orbitals with its threshold moved to DFT's ionisation energy, or on G₀W₀'s levels from ωB97X-D3(BJ). Both have core potentials beyond Ne. On 1 measured peak cross section of a transition metal's compound, BEB on Hartree–Fock's levels is off by 0.30 Å² (2.0%), but that is too few to judge."], "members": [{"member": "Hf(NMe2)3", "BEB on Hartree–Fock's levels": 28.1, "BEB on G₀W₀'s levels": 32.3}, {"member": "Hf(NMe2)2(OEt)", "BEB on Hartree–Fock's levels": 27.1, "BEB on G₀W₀'s levels": 31.1}, {"member": "Hf(OEt)3", "BEB on Hartree–Fock's levels": 24.8, "BEB on G₀W₀'s levels": 28.6}], "agreement": {"BEB on G₀W₀'s levels against BEB on Hartree–Fock's levels": {"on_each_member's_sign": {"agree": 3, "disagree": 0}, "on_each_pair's_order": {"agree": 3, "disagree": 0}, "mean_difference": 4.0, "mean_absolute_difference_as_percent_of_the_mean_size": 15.0, "mean_absolute_difference_in_changes_between_members_as_percent_of_their_mean_size": 12.1}}}, {"quantity": "the mean static electronic polarisability, in Å³", "methods_and_checks": ["ωB97M-V without its VV10 term, in PySCF, with all electrons in x2c-TZVPPall and diffuse functions. The polarisability is the electronic part alone, from the dipole in small static fields. The check that follows covers only the members that are marked as within it. On 16 measured polarisabilities (of hydrides, halides, three metallocenes and OsO4), ωB97M-V is off by a mean of 0.31 Å³ (3.6%), which passes the limit of 6% that was set beforehand, as do its trends."], "members": [{"member": "Hf(NMe2)3", "ωB97M-V": 24.3}, {"member": "Hf(NMe2)2(OEt)", "ωB97M-V": 23.3}, {"member": "Hf(OEt)3", "ωB97M-V": 21.5}]}]}